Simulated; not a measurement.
{"formula": "CaYAu3", "space_group": "Cmcm", "property": "Mössbauer parameters", "of": {"nucleus": "197Au"}, "method": {"name": "r²SCAN", "program": "dft", "known_error": "Those of linear gold(I) were 11 to 38% too small, and those of square-planar gold(III) up to 1.9 mm/s off, most of all where the measured one is near zero."}, "notes": ["Spin–orbit coupling is left out, which can move the gradients at and beside Au. In our tests it moved some heavy elements' by next to nothing, and Bi's in Bi₂Se₃ by over half.", "Where the asymmetry is near 1, the signs and Vzz's axis say little.", "The line was fitted to shifts from −1.47 to +2.45 mm/s, so one outside that range may be further off."], "structure": {"cell": {"a": 3.651, "b": 28.898, "c": 4.39}, "sites": [["Ca", "4c", 0, 0.2078, 0.25], ["Y", "4c", 0, 0.9285, 0.25], ["Au", "4c", 0, 0.3194, 0.25], ["Au", "4c", 0, 0.5268, 0.25], ["Au", "4c", 0, 0.6202, 0.25]], "relaxed_in": "r²SCAN", "starting_structure": "a guess, made by putting other elements into a known structure and scaling its cell"}, "values": {"sites": {"Au1": {"isomer_shift_mm_per_s": null, "quadrupole_splitting_mm_per_s": 2.87, "Vzz_1e21_V_per_m2": 25.7, "asymmetry": 0.58, "Vzz_axis": "along a"}, "Au2": {"isomer_shift_mm_per_s": null, "quadrupole_splitting_mm_per_s": 3.53, "Vzz_1e21_V_per_m2": 32.4, "asymmetry": 0.4, "Vzz_axis": "along a"}, "Au3": {"isomer_shift_mm_per_s": null, "quadrupole_splitting_mm_per_s": 3.14, "Vzz_1e21_V_per_m2": 26.0, "asymmetry": 0.94, "Vzz_axis": "along a"}}}, "ground_state": {"method": "r²SCAN", "program": "dft", "energy_above_hull_meV_per_atom": 107, "magnetic_order": "none"}, "notes_on_the_results": {"notes": ["The parameters are for atoms at rest. Velocities are for the γ ray of 77.3 keV. The splitting has the sign of eQVzz, for the ground level's tabulated quadrupole moment Q of +547 mb (Stone, IAEA, INDC(NDS)-0833, 2021). A site's number counts its element's sites in the structure's order.", "At Au1 the isomer shift comes out as +6.22 mm/s.", "At Au2 the isomer shift comes out as +4.58 mm/s.", "At Au3 the isomer shift comes out as +5.03 mm/s.", "By Löwdin's projections in the DFT code, Au1's d orbitals hold 9.70 electrons, and dxy + dx²−y² − (dxz + dyz)/2 − dz² is −0.03, with z along the axis of Vzz; Au2's d orbitals hold 9.66 electrons, and dxy + dx²−y² − (dxz + dyz)/2 − dz² is −0.03, with z along the axis of Vzz; Au3's d orbitals hold 9.68 electrons, and dxy + dx²−y² − (dxz + dyz)/2 − dz² is −0.03, with z along the axis of Vzz. These counts move charge from anions to cations, so they compare only between sites with like neighbours, and to about 0.03 electron. A positive imbalance makes Vzz more positive, but uneven p orbitals, which aren't counted, often outweigh it.", "The isomer shift is against a source in Pt, from the density at the nucleus by a straight line that is fitted to the measured shifts of 12 sites. It misses those by nearly a fifth of their range, so the shift isn't given as a value."]}, "run_times": {"this_property": ["r²SCAN single point with electric field gradients (10 atoms, 2,375 k-points): 1.7 min on 16 vCPUs (Intel Xeon).", "r²SCAN single point with electric field gradients on a coarser k-mesh as a check (10 atoms, 960 k-points): 3.0 min on 4 vCPUs (Intel Xeon).", "r²SCAN single point (10 atoms, 540 k-points): 19 s on 16 vCPUs (AMD EPYC).", "Together these used 44 vCPU-minutes."]}}